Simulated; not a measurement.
{"material": "amorphous Zr₂Al₂O₇", "defect": "Co in place of Al", "method": "These results are calculated by density functional theory, in the hybrid HSE06 unless a key names another functional. The film is modelled by 6 periodic cells, with no surface, which were chosen from 8 for a low energy and a wide gap. First the learned potential PET-MAD-S 1.6 quenched them from the melt at about 60 K/ps, with springs to keep hot anions from pairing. r²SCAN then aged each by keeping whichever of over 100 local disturbances lowered it, and r²SCAN+rVV10 relaxed it to zero stress. Plain r²SCAN then relaxed its atoms once more. Each site is a random Al atom of a cell. The film only relaxes about the defect, and isn't melted or annealed with it, so an impurity that was there during growth may be bonded otherwise. Our plane-wave PAW DFT code relaxed each charge at fixed volume and spin, first in r²SCAN (500 eV) from distorted starts and from the neighbouring charges' structures, and then in HSE06 (450 eV) from the best of those, at Γ. Spin–orbit coupling and zero-point motion are left out. Charged cells have Kumagai and Oba's correction, and vertical levels that of Gake et al., both in our own code, with the film's dielectric constants from perturbation theory in r²SCAN, at Γ in one to three of its cells.", "known_error": "In our tests, mostly on vacancies, H and main-group guests in oxides and nitrides, a site's thermodynamic level in HSE06 moved by 0.05 eV in VASP at the same structures (root mean square), by 0.2 in a cell four times as large, and by 0.2 with 60% more starts, which moved a mean of six sites by 0.1. Most hardly moved, and a few by 1 eV or more. Those starts moved HSE06's vertical levels by 0.4 eV, and formation energies in both HSE06 and r²SCAN by 0.2, apart from two sites in Si₃N₄. Where we compared them, HSE06's gaps of such cells lay from about 1.5 eV under measured ones (SiO₂ and AlN) to about 1 over (Nb₂O₅), so whether a level near an edge is in a real film's gap isn't settled.", "check_against_measurements": "In HSE06, eleven vertical levels in amorphous oxides were 0.9 eV from measured absorption, photoemission and detrapping energies (root mean square), which misses our bar of 0.6, though an absorption also has the attraction that these leave out. The error in a change was 1.2 eV, against 2.1 for predicting none. HSE06's thermodynamic levels in two silicate glasses failed against redox potentials in melts: under 80% of pairs were in order, and changes were worse than predicting none. A melt compensates each charge and these cells don't, and the errors follow the defect's charge, by about 1 eV for each unit.", "definitions": "A level is the Fermi level at which two relaxed charges are equal in energy, whatever barrier lies between them. A vertical level keeps the atoms of its first charge, and has no attraction between electron and hole. Each method's edges are its own highest filled and lowest empty levels of the same cell with nothing added. They can be tail states, and they and the film's own traps can lie on the miscoordinated atoms that a fast quench leaves. U is the level at which a charge gains an electron less that at which it loses one. It is given only at sites where every carrier is on or beside the defect, and the spin on the Co changes in both steps with no bond between anions made or broken, so its mean needn't be the difference of the mean levels. A carrier counts as spread if under about half of it lies in a sphere of 15 atoms' volume. So small a cell can't hold a shallow, hydrogen-like state. A state with no unpaired electron is spin-restricted. Each method has its own state of each charge, which is the lowest that it found, except that one with a spread carrier has to be 0.7 eV lower to count, and one with a carrier trapped elsewhere 0.5 eV. Charges that weren't tried can be lower, as the film itself can trap further carriers. A bond is any contact within 0.45 Å of the covalent radii's sum that no third atom bridges at over 80°. Formation energies have the Fermi level at the method's own valence edge, and exchange atoms with fcc Co and fcc Al. They leave out what the glass itself gained, where undoing the defect shows a gain. If the Co held all the change, its formal valence would be the charge plus 3. An atom's spin or share is that in its Voronoi cell.", "charges_tried": ["+1", "0", "−1", "−2"], "site": "3 of 6", "place_angstrom": [8.04, 8.99, 10.18], "bonds_of_the_Al_that_was_there_in_r2scan": "O at 1.78, O at 1.79, O at 1.84, O at 1.92, O at 1.92 Å", "the_host_cells_atoms_by_number_of_bonds_in_r2scan": {"Al": {"4": 6, "5": 11, "6": 3}, "O": {"2": 1, "3": 41, "4": 27, "5": 1}, "Zr": {"6": 5, "7": 9, "8": 6}}, "structure_before_relaxing_made_from_the_r2scan_host": {"lattice_angstrom": [[10.714, -0.112, -0.117], [-0.111, 10.955, 0.181], [-0.117, 0.184, 10.579]], "positions_angstrom": {"Al1": [8.22, 5.97, 4.53], "Al2": [-0.12, 9.54, 8.45], "Al3": [1.67, 11.92, 8.99], "Al4": [3.03, 5.37, 9.95], "Al5": [2.36, 6.04, 5.57], "Al6": [3.88, 1.42, 3.73], "Al7": [2.24, 8.37, 7.06], "Al8": [3.09, 9.42, 4.25], "Al9": [5.32, 5.04, 1.35], "Al10": [0.44, 10.5, 5.94], "Al11": [8.19, 6.18, 1.5], "Al12": [6.21, 10.92, 4.42], "Al13": [10.07, 7.25, 6.2], "Al14": [9.05, 4.87, 7.51], "Al15": [2.43, 8.72, 9.98], "Al16": [0.48, 9.7, 2.77], "Al17": [6.4, 0.67, 9.99], "Al18": [9.58, 0.92, 4.0], "Al19": [10.27, 1.46, 7.39], "O20": [3.46, 7.43, 6.14], "O21": [1.35, 4.75, 6.34], "O22": [5.18, 2.95, 7.46], "O23": [4.55, 4.38, 10.53], "O24": [7.58, 3.0, 1.59], "O25": [10.49, 10.19, 4.18], "O26": [0.03, 1.33, 9.42], "O27": [7.52, 8.66, 8.51], "O28": [3.18, 10.85, 3.2], "O29": [9.52, 5.05, 0.88], "O30": [9.71, 9.64, 9.77], "O31": [1.08, 7.31, 6.11], "O32": [3.54, 7.08, 9.63], "O33": [7.69, 10.77, 10.78], "O34": [8.66, 0.64, 7.5], "O35": [5.28, 4.23, 2.88], "O36": [8.04, 10.95, 4.48], "O37": [4.25, 8.09, 3.63], "O38": [9.62, 4.55, 9.16], "O39": [3.62, 9.01, 1.01], "O40": [9.45, 2.41, 0.06], "O41": [1.24, 5.3, 9.75], "O42": [9.86, 9.13, 6.68], "O43": [9.32, 5.28, 5.77], "O44": [4.66, 10.03, 5.07], "O45": [3.22, 2.28, 2.34], "O46": [9.79, 1.19, 2.27], "O47": [10.56, 1.17, 5.52], "O48": [6.85, 3.41, 5.56], "O49": [5.54, 9.14, 7.09], "O50": [0.85, 3.25, 1.36], "O51": [8.86, 7.26, 0.18], "O52": [2.43, 5.87, 3.78], "O53": [8.99, 2.66, 4.07], "O54": [9.31, 3.02, 7.04], "O55": [4.94, 0.8, 0.14], "O56": [1.74, 8.62, 3.27], "O57": [7.41, 7.53, 2.46], "O58": [2.77, 5.2, 1.28], "O59": [2.07, 10.51, 10.01], "O60": [8.18, 5.06, 3.06], "O61": [6.55, 6.13, 5.12], "O62": [6.73, 2.38, 9.48], "O63": [6.9, 5.35, 0.56], "O64": [1.14, 8.31, 8.6], "O65": [1.11, 2.54, 7.71], "O66": [3.78, 1.5, 5.49], "O67": [9.22, 7.45, 4.58], "O68": [6.28, -2.27, 10.36], "O69": [6.42, 0.61, 5.99], "O70": [7.17, 8.8, 5.33], "O71": [0.19, 4.42, 3.54], "O72": [3.35, 1.3, 7.99], "O73": [9.58, 9.36, 1.94], "O74": [1.88, 2.93, 4.71], "O75": [3.47, 9.21, 8.28], "O76": [1.38, 7.54, 0.54], "O77": [9.65, 6.64, 7.86], "O78": [4.77, 6.65, 1.66], "O79": [1.06, -0.05, 1.41], "O80": [2.39, 2.13, 10.19], "O81": [5.61, 6.62, 7.51], "O82": [6.43, 9.87, 2.97], "O83": [0.66, 10.96, 7.73], "O84": [7.36, 4.45, 8.02], "O85": [3.86, 4.81, 5.86], "O86": [3.2, 4.16, 8.53], "O87": [5.94, 11.2, 8.5], "O88": [2.13, 9.81, 5.86], "O89": [5.67, 1.46, 3.52], "Zr90": [3.04, 0.32, 0.98], "Zr91": [10.71, 3.5, 5.26], "Zr92": [9.77, 0.45, 11.0], "Zr93": [5.72, 4.83, 6.61], "Zr94": [4.5, 0.0, 6.83], "Zr95": [7.2, 2.18, 7.24], "Zr96": [2.76, 7.1, 2.16], "Zr97": [7.54, 9.91, 7.02], "Zr98": [5.23, 8.06, 8.8], "Zr99": [9.63, 3.32, 2.13], "Zr100": [2.14, 3.94, 2.8], "Zr101": [8.36, 9.04, 3.54], "Zr102": [10.45, 6.58, 9.86], "Zr103": [5.53, 8.5, 1.83], "Zr104": [5.37, 7.84, 5.46], "Zr105": [7.83, 4.01, 10.19], "Zr106": [4.36, 2.7, 9.4], "Zr107": [0.49, 3.38, 9.95], "Zr108": [6.79, 3.18, 3.46], "Zr109": [2.87, 3.12, 6.61], "Co110": [8.04, 8.99, 10.18]}}, "gap_in_hse06_ev": 5.06, "gap_in_r2scan_ev": 3.94, "levels": [{"charges": "+1/0", "above_valence_edge_in_hse06_ev": 0.61, "below_conduction_edge_in_hse06_ev": 4.45, "above_valence_edge_in_r2scan_ev": 0.57}, {"charges": "0/−1", "above_valence_edge_in_hse06_ev": 2.1, "below_conduction_edge_in_hse06_ev": 2.96, "above_valence_edge_in_r2scan_ev": 1.77}, {"charges": "−1/−2", "above_valence_edge_in_hse06_ev": 4.95, "below_conduction_edge_in_hse06_ev": 0.11, "above_valence_edge_in_r2scan_ev": 3.67}], "vertical_levels": [{"from_charge": "+1", "to_charge": "0", "above_valence_edge_in_hse06_ev": 1.8, "below_conduction_edge_in_hse06_ev": 3.26}, {"from_charge": "0", "to_charge": "−1", "above_valence_edge_in_hse06_ev": 3.34, "below_conduction_edge_in_hse06_ev": 1.73}, {"from_charge": "−1", "to_charge": "0", "above_valence_edge_in_hse06_ev": 0.98, "below_conduction_edge_in_hse06_ev": 4.08}, {"from_charge": "−2", "to_charge": "−1", "above_valence_edge_in_hse06_ev": 3.28, "below_conduction_edge_in_hse06_ev": 1.79}], "u_by_charge_in_hse06_ev": {"0": 1.49, "−1": 2.86}, "states_in_hse06": [{"charge": "+1", "unpaired_electrons": 3, "carriers": "on or beside the defect", "lowest_of_the_charges_tried_at_fermi_levels": "below 0.61 eV", "formation_energy_in_r2scan_ev": 5.03, "correction_included_in_hse06_ev": 0.2, "bonds_of_the_added_Co": "O at 1.75, O at 1.82, O at 1.85, O at 1.92, O at 1.94 Å", "atoms_with_most_spin": [{"atom": "Co110", "spin": 2.54}, {"atom": "O51", "spin": 0.26, "from_the_added_atom_angstrom": 1.8, "bonds": "Co at 1.75, Al at 1.92, Zr at 2.20 Å"}, {"atom": "O27", "spin": 0.18, "from_the_added_atom_angstrom": 1.8, "bonds": "Co at 1.85, Al at 1.94, Zr at 2.00 Å"}, {"atom": "O30", "spin": -0.13, "from_the_added_atom_angstrom": 1.8, "bonds": "Co at 1.82, Al at 1.82, Zr at 2.21 Å"}], "other_minima": [{"uncorrected_energy_over_this_in_hse06_ev": 0.15, "unpaired_electrons": 1}, {"uncorrected_energy_over_this_in_hse06_ev": 0.32, "unpaired_electrons": 5}], "unpaired_electrons_tried_in_either_method": [1, 3, 5], "starts": {"HSE06": 3, "r²SCAN": 20}, "largest_force_ev_per_angstrom": 0.047, "relaxed_positions_of_atoms_that_moved_over_0.15_angstrom": {"Al2": [-0.47, 9.46, 8.38], "Al6": [3.7, 1.58, 3.8], "O21": [1.39, 4.54, 6.11], "O27": [8.34, 9.0, 8.4], "O30": [9.88, 9.68, 10.02], "O31": [1.09, 7.13, 6.15], "O32": [3.41, 7.04, 9.56], "O42": [9.94, 9.08, 6.47], "O45": [3.26, 2.2, 2.12], "O49": [5.7, 9.1, 7.25], "O64": [0.97, 8.33, 8.61], "O66": [3.76, 1.28, 5.62], "O68": [6.39, -2.24, 10.17], "O71": [0.32, 4.14, 3.6], "O74": [2.61, 2.93, 4.44], "O78": [4.83, 6.72, 1.54], "O83": [0.5, 10.91, 7.76], "Zr91": [10.5, 3.5, 5.33], "Zr97": [7.56, 9.99, 6.84], "Zr98": [5.05, 7.96, 8.85], "Zr100": [2.25, 3.92, 2.69], "Co110": [8.18, 9.07, 10.24]}}, {"charge": "0", "unpaired_electrons": 4, "carriers": "on or beside the defect", "lowest_of_the_charges_tried_at_fermi_levels": "above 0.61 eV and below 2.10 eV", "formation_energy_in_r2scan_ev": 5.6, "bonds_of_the_added_Co": "O at 1.80, O at 1.88, O at 1.93, O at 2.02, O at 2.04 Å", "atoms_with_most_spin": [{"atom": "Co110", "spin": 3.19}, {"atom": "O51", "spin": 0.24, "from_the_added_atom_angstrom": 1.8, "bonds": "Co at 1.80, Al at 1.86, Zr at 2.13 Å"}, {"atom": "O27", "spin": 0.17, "from_the_added_atom_angstrom": 1.9, "bonds": "Co at 1.88, Zr at 1.94, Zr at 2.37 Å"}, {"atom": "O30", "spin": 0.13, "from_the_added_atom_angstrom": 1.9, "bonds": "Al at 1.70, Co at 1.93, Zr at 2.21 Å"}], "other_minima": [{"uncorrected_energy_over_this_in_hse06_ev": 0.23, "unpaired_electrons": 2}, {"uncorrected_energy_over_this_in_hse06_ev": 0.57, "unpaired_electrons": 0}], "unpaired_electrons_tried_in_either_method": [0, 2, 4], "starts": {"HSE06": 5, "r²SCAN": 13}, "largest_force_ev_per_angstrom": 0.024, "relaxed_positions_of_atoms_that_moved_over_0.15_angstrom": {"O68": [6.15, -2.17, 10.34]}}, {"charge": "−1", "unpaired_electrons": 3, "carriers": "on or beside the defect", "lowest_of_the_charges_tried_at_fermi_levels": "above 2.10 eV and below 4.95 eV", "formation_energy_in_r2scan_ev": 7.37, "correction_included_in_hse06_ev": 0.0, "bonds_of_the_added_Co": "O at 1.96, O at 1.97, O at 2.06, O at 2.08, O at 2.10 Å", "atoms_with_most_spin": [{"atom": "Co110", "spin": 2.71}], "unpaired_electrons_tried_in_either_method": [1, 3], "starts": {"HSE06": 1, "r²SCAN": 14}, "largest_force_ev_per_angstrom": 0.014, "relaxed_positions_of_atoms_that_moved_over_0.15_angstrom": {"Al2": [-0.48, 9.53, 8.42], "Al6": [3.71, 1.59, 3.81], "Al15": [2.28, 8.8, 9.99], "O21": [1.41, 4.61, 6.11], "O27": [8.39, 8.98, 8.34], "O29": [9.46, 4.88, 0.96], "O30": [10.03, 9.79, 9.99], "O32": [3.38, 7.06, 9.56], "O33": [7.67, 10.94, 10.87], "O42": [9.97, 9.12, 6.46], "O43": [9.28, 5.11, 5.72], "O45": [3.26, 2.24, 2.15], "O49": [5.72, 9.12, 7.26], "O51": [9.04, 7.11, 0.16], "O64": [0.98, 8.35, 8.59], "O65": [1.14, 2.5, 7.49], "O66": [3.81, 1.32, 5.62], "O68": [6.17, -2.27, 10.18], "O71": [0.3, 4.11, 3.61], "O74": [2.54, 2.9, 4.47], "O77": [9.65, 6.6, 7.71], "O87": [5.93, 11.37, 8.51], "Zr91": [10.59, 3.45, 5.36], "Zr97": [7.63, 9.94, 6.85], "Zr98": [5.01, 7.97, 8.82], "Zr102": [10.52, 6.65, 9.73]}}, {"charge": "−2", "unpaired_electrons": 2, "carriers": "on or beside the defect", "lowest_of_the_charges_tried_at_fermi_levels": "above 4.95 eV", "formation_energy_in_r2scan_ev": 11.04, "correction_included_in_hse06_ev": 0.27, "bonds_of_the_added_Co": "O at 1.98, O at 2.05, O at 2.15, O at 2.15, O at 2.21 Å", "atoms_with_most_spin": [{"atom": "Co110", "spin": 2.26}, {"atom": "Zr103", "spin": -0.23, "from_the_added_atom_angstrom": 2.9, "bonds": "O at 1.98, O at 1.99, O at 2.06, O at 2.24, O at 2.27, O at 2.38 Å"}], "other_minima": [{"uncorrected_energy_over_this_in_hse06_ev": 0.0, "unpaired_electrons": 4, "carriers": "some trapped elsewhere in the film"}], "unpaired_electrons_tried_in_either_method": [0, 2, 4], "starts": {"HSE06": 2, "r²SCAN": 15}, "largest_force_ev_per_angstrom": 0.015, "relaxed_positions_of_atoms_that_moved_over_0.15_angstrom": {"Al17": [6.24, 0.39, 10.0], "O27": [7.32, 8.57, 8.55], "O33": [7.66, 11.06, 10.93], "O51": [8.98, 7.15, 0.25], "O68": [5.81, -1.46, 10.19], "O78": [4.84, 6.71, 1.53], "Zr103": [5.64, 8.52, 1.69], "Co110": [7.78, 8.96, 10.51]}}]}